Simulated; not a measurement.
{"formula": "ZnGa2Te3Se", "space_group": "P1", "property": "infrared spectrum", "method": {"name": "r²SCAN+rVV10, from the harmonic vibrations at Γ and the Born charges, with the response to a field in r²SCAN", "program": "dft", "known_error": "In our tests of r²SCAN on 200 measured infrared and Raman lines of 41 crystals, half of the frequencies were within 1.6% and nine in ten within 7%, soft ones worst, but no intensity was compared with a measurement."}, "notes": ["By symmetry, the optical modes are 18A, seen in both Raman and infrared spectra.", "Only a few kinds of bond are examined in naming a mode's motion, so it may also stretch others.", "The lines are at their harmonic, transverse frequencies. Stability away from Γ wasn't calculated. Intensities are areas, averaged over directions and for a mole of the formula as it's written. A relative one has the largest as 100. Only the main shares of the kinetic energy are given.", "The values leave out spin–orbit coupling.", "The remaining notes are on the crystal's structure and ground state.", "The gap in r²SCAN+rVV10 is typically 20 to 30% too narrow, by our tests.", "With spin–orbit coupling a gap in r²SCAN+rVV10 is usually too narrow, so it needn't be nearer the real one than the gap without."], "caution": "Some of these results are doubtful; see the notes after them.", "values": {"infrared_active_lines": 18, "strongest_line_cm-1": 190, "its_intensity_km_per_mol": 209, "total_intensity_km_per_mol": 1171, "highest_polar_longitudinal_frequency_cm-1": 246, "lines": [{"frequency_cm-1": 63, "symmetry": "A", "relative_intensity": 0, "raman_active": true, "kinetic_energy": "Te 59%, Zn 18%"}, {"frequency_cm-1": 67, "symmetry": "A", "relative_intensity": 2, "raman_active": true, "kinetic_energy": "Te 55%, Ga 17%, Zn 15%"}, {"frequency_cm-1": 79, "symmetry": "A", "relative_intensity": 0, "raman_active": true, "kinetic_energy": "Te 48%, Ga 24%, Zn 23%"}, {"frequency_cm-1": 82, "symmetry": "A", "relative_intensity": 0, "raman_active": true, "kinetic_energy": "Te 58%, Ga 24%"}, {"frequency_cm-1": 88, "symmetry": "A", "relative_intensity": 0, "raman_active": true, "kinetic_energy": "Te 40%, Ga 28%, Se 21%"}, {"frequency_cm-1": 103, "symmetry": "A", "relative_intensity": 10, "raman_active": true, "kinetic_energy": "Te 72%, Ga 22%"}, {"frequency_cm-1": 118, "symmetry": "A", "relative_intensity": 3, "raman_active": true, "kinetic_energy": "Te 47%, Se 46%"}, {"frequency_cm-1": 144, "symmetry": "A", "relative_intensity": 2, "raman_active": true, "kinetic_energy": "Te 74%, Se 19%"}, {"frequency_cm-1": 157, "symmetry": "A", "relative_intensity": 0, "raman_active": true, "kinetic_energy": "Te 73%, Se 19%"}, {"frequency_cm-1": 169, "symmetry": "A", "relative_intensity": 45, "raman_active": true, "kinetic_energy": "Zn 63%, Te 31%"}, {"frequency_cm-1": 173, "symmetry": "A", "relative_intensity": 40, "raman_active": true, "kinetic_energy": "Zn 61%, Te 30%"}, {"frequency_cm-1": 190, "symmetry": "A", "relative_intensity": 100, "raman_active": true, "kinetic_energy": "Ga 59%, Te 34%"}, {"frequency_cm-1": 196, "symmetry": "A", "relative_intensity": 13, "raman_active": true, "kinetic_energy": "Zn 41%, Se 24%, Te 22%", "motion": "stretches Zn–Se"}, {"frequency_cm-1": 202, "symmetry": "A", "relative_intensity": 77, "raman_active": true, "kinetic_energy": "Ga 64%, Te 33%"}, {"frequency_cm-1": 208, "symmetry": "A", "relative_intensity": 43, "raman_active": true, "kinetic_energy": "Ga 59%, Se 17%, Te 15%"}, {"frequency_cm-1": 215, "symmetry": "A", "relative_intensity": 72, "raman_active": true, "kinetic_energy": "Ga 75%, Te 23%"}, {"frequency_cm-1": 226, "symmetry": "A", "relative_intensity": 96, "raman_active": true, "kinetic_energy": "Ga 57%, Se 38%", "motion": "stretches Ga–Se"}, {"frequency_cm-1": 231, "symmetry": "A", "relative_intensity": 55, "raman_active": true, "kinetic_energy": "Ga 65%, Se 27%", "motion": "stretches Ga–Se"}]}, "structure": {"cell": {"a": 5.868, "b": 5.879, "c": 7.085, "alpha": 114.37, "beta": 113.48, "gamma": 90.86}, "sites": [["Zn", "1a", 0, 0, 0], ["Ga", "1a", 0.5206, 0.5226, 0.0012], ["Ga", "1a", 0.7549, 0.2819, 0.5158], ["Te", "1a", 0.1411, 0.121, 0.735], ["Te", "1a", 0.3788, 0.88, 0.2753], ["Te", "1a", 0.9136, 0.4189, 0.2733], ["Se", "1a", 0.6231, 0.6417, 0.7478]], "relaxed_in": "r²SCAN+rVV10", "starting_structure": "a calculated one from the Open Quantum Materials Database"}, "ground_state": {"method": "r²SCAN+rVV10", "program": "dft", "energy_above_hull_meV_per_atom": 12, "magnetic_order": "none"}, "notes_on_the_results": {"notes": ["The second strongest line, at 226 cm⁻¹, is 96% as strong as the strongest, so a small error could make them change places.", "The Born charges, as means over directions and each element's atoms, are 2.06 for Zn, 2.56 for Ga, −1.66 for Te and −2.23 for Se. A line's dipole needn't follow from the mean Born charges, since their principal values run from −2.19 to −0.71 for Te and from −2.85 to −1.33 for Se."]}, "run_times": {"this_property": ["r²SCAN+rVV10 finite-difference Γ-point phonons with their ground state (7 atoms, 96 k-points): 2.2 min on 16 vCPUs (AMD EPYC).", "r²SCAN DFPT permittivity and Born charges with their ground state (7 atoms, 96 k-points, 294-point k-mesh for the density and further k-points of its own for the field's response): 98 s on 16 vCPUs (AMD EPYC).", "Together these used 61 vCPU-minutes."]}}